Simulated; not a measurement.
{"formula": "CdF2", "space_group": "Fm-3m", "property": "the optical frequencies, with the atoms that move in each", "method": {"name": "lattice dynamics at Γ, starting from the crystal as relaxed in MS2", "program": "VASP 6.6.1", "run_in": "MS2", "as_run": ["VASP calculated the vibrations at Γ from displacements in MS2, for the relaxed crystal."], "in_general": "The harmonic frequencies at the zone centre of the primitive cell are calculated in the ground state's own method and magnetic order, for a metal or an insulator. They leave out the longitudinal shift, anharmonicity and the rest of the zone, so they can't show that a crystal is stable. Against 15 or more crystals' measurements, r²SCAN's and HSE06's highest frequency was typically 2 or 3% off, more if soft. Our DFT code gives the force constants, or VASP the forces on displaced atoms, from which our own scripts take them. The scripts impose the crystal's symmetry and the acoustic sum rule, and find the modes."}, "notes": ["VASP calculated the vibrations at Γ from displacements in MS2, for the relaxed crystal."], "structure": {"cell": {"a": 5.392}, "sites": [["Cd", "4a", 0, 0, 0], ["F", "8c", 0.25, 0.25, 0.25]], "relaxed_in": "MS2", "starting_structure": "a measured one from the Crystallography Open Database"}, "values": {"lowest_optical_vibration_at_Γ_in_cm⁻¹": 221, "highest_vibration_at_Γ_without_the_longitudinal_shift_in_cm⁻¹": 307}, "notes_on_the_results": {"notes": ["Optical vibrations at Γ in cm⁻¹, each with the element that has the largest share of its kinetic energy: 221 (×3, 75% F), 307 (×3, 100% F). In a polar crystal these are the transverse frequencies.", "Each element's frequency in cm⁻¹, if one of its atoms moved in every primitive cell, all in step, with the other atoms held, as a root mean square over sites and directions: Cd 111 and F 256. That leaves out the forces between an atom and its own copies, the nearest 3.8 Å away, so an atom that moved alone could be far faster. The root mean square of all the frequencies at Γ, with the three acoustic ones as zero, is 218 cm⁻¹."]}, "run_times": {"this_calculation": ["VASP, MS2 forces in one displaced cell for Γ phonons, 4 runs (3 atoms, 6×6×6 k-mesh): 19 to 25 s each on 16 vCPUs, summing to 87 s."]}}